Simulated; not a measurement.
{"formula": "MgCoMnF6", "space_group": "P-31c", "property": "relaxed structure and formation energy", "method": {"name": "r²SCAN+U (U = 2.3 eV on Co and 1.7 eV on Mn)", "program": "dft", "known_error": "On oxides and halides with a U in our tests, it missed measured formation enthalpies by 0.03 eV per atom and volumes by 1% on average. Its competing phases and elements may have used any of our builds. Put on one zero, their energies agreed within 0.13 meV per atom in nine of ten, but about one magnetic run in fifty ended in another state."}, "notes": ["A learned potential took the relaxation's first steps, and DFT finished it. No distortion of lower symmetry was looked for, except any that an order of spins or orbitals brings, so the crystal may be unstable against one.", "The hull is built from a list of measured and predicted phases of these elements, in the same method. Most of those were relaxed by a learned potential and then loosely by DFT, which in a few left the potential's cell as it was.", "The energies of the metals with a U, and of O₂, F₂ and Cl₂, each have a shift that is fitted to measured formation enthalpies.", "In our tests on fluorides of Cr and Co, the method favoured the metal's higher valence by about 0.2 eV per metal atom, which bears on the energy above the hull.", "Through its 6 F, Mg shares edges with 3 Co, and corners with 6 Mn. Through its 6 F, Co shares edges with 3 Mg, and corners with 6 Mn. Through its 6 F, Mn shares corners with 6 Mg and 6 Co.", "The formation energy is relative to hcp Mg, Co's fitted energy, Mn's fitted energy and F₂'s fitted energy.", "Our list of phases has no other structure of this formula, so none was compared.", "In our tests on five chlorides and bromides, the gap in r²SCAN with a U was up to 1.5 eV too narrow. We have tested no fluoride, whose gap may be several eV too narrow.", "r²SCAN+U can choose the wrong magnetic order, or give one to a crystal that really has none."], "caution": "Some of these results are doubtful; see the notes after them.", "structure": {"cell": {"a": 5.193, "c": 9.076}, "sites": [["Mg", "2c", "1/3", "2/3", 0.25], ["Co", "2d", "2/3", "1/3", 0.25], ["Mn", "2b", 0, 0, 0], ["F", "12i", 0.0088, 0.3459, 0.1331]], "relaxed_in": "r²SCAN+U (U = 2.3 eV on Co and 1.7 eV on Mn)", "before_relaxation": {"source": "a calculated one from the Alexandria database", "space_group": "P-31c", "cell": {"a": 5.25, "c": 9.252}, "sites": [["Mg", "2c", "1/3", "2/3", 0.25], ["Co", "2d", "2/3", "1/3", 0.25], ["Mn", "2b", 0, 0, 0], ["F", "12i", 0.0071, 0.3454, 0.1336]]}}, "values": {"formation_energy_eV_per_atom": -3.036, "energy_above_hull_meV_per_atom": 19, "band_gap_eV": 3.63, "gap_is_direct": false, "least_direct_gap_eV": 3.64, "density_g_per_cm3": 3.95, "volume_Å3_per_atom": 11.78, "magnetic_order": "ferrimagnetic", "kind_of_order_is_decided_in_this_method": true, "net_moment_μB_per_formula_unit": 2.0, "dimensions_of_bonding": 3, "is_polar": false, "nearest_neighbours_Å": {"Mg–F": 1.98, "Co–F": 2.04, "Mn–F": 2.15}, "neighbours": {"Mg": "6 F at 1.98 Å [MgF₆ octahedron, angles 85 to 94°]", "Co": "6 F at 2.04 Å [CoF₆ octahedron, angles 82 to 95°]", "Mn": "6 F at 2.15 Å [MnF₆ octahedron]", "F": "1 Mg at 1.98 Å, 1 Co at 2.04 Å and 1 Mn at 2.15 Å"}, "shortest_distances_of_other_pairs_Å": {"Mg–Co": 3.0, "Mg–Mn": 3.76, "Co–Mn": 3.76}, "lowest_mixture_of_other_formulas": [{"formula": "CoF2", "space_group": "P4_2/mnm", "share_of_atoms": 0.333, "formation_energy_eV_per_atom": -2.363, "structure_is_from": "the Materials Project"}, {"formula": "MgF2", "space_group": "P4_2/mnm", "share_of_atoms": 0.333, "formation_energy_eV_per_atom": -3.849, "structure_is_from": "the Materials Project"}, {"formula": "MnF2", "space_group": "P4_2/mnm", "share_of_atoms": 0.333, "formation_energy_eV_per_atom": -2.953, "structure_is_from": "the Materials Project"}], "energy_above_that_mixture_meV_per_atom": 19}, "notes_on_the_results": {"notes": ["Occupations of the d shells' natural orbitals, out of 1 for each spin, with U = 2.3 eV on Co and 1.7 eV on Mn: Co, majority 1.00 × 5 and minority 1.00 × 2, 0.09 × 2, 0.03; Mn, majority 1.00 × 3, 0.99 × 2 and minority 0.06 × 2, 0.02 × 3.", "The electrons with a U may settle in several states, and this is the lowest that a search found in this cell.", "The band gap is indirect, from M to Γ. Both edges of the gap belong to the majority spin. The least direct gap within one spin lies at Γ."]}, "run_times": {"relaxation_and_ground_state": ["The learned potential PET-OMat, first guess at the structure, which DFT may not use (18 atoms): 16 s on 4 vCPUs (Intel Xeon).", "r²SCAN+U single point, 10 runs (18 atoms, spin-polarised): from 8 s to 12 s (both of those: 48 k-points, light settings) on 4 vCPUs (AMD EPYC), summing to 1.7 min.", "r²SCAN+U single point, 6 runs (spin-polarised): from 6 s (18 atoms, 196 k-points) to 14 s (36 atoms, 24 k-points, light settings) on 16 vCPUs (AMD EPYC), summing to 62 s.", "r²SCAN+U search for the lowest filling of the orbitals, 2 runs (18 atoms, 18 k-points, spin-polarised, light settings): 8 to 39 s each on 4 vCPUs (AMD EPYC).", "r²SCAN+U relaxation (18 atoms, 48 k-points, spin-polarised, 6 steps): 13 s on 16 vCPUs (AMD EPYC).", "r²SCAN+U single point with band energies, 2 runs (18 atoms, 196 k-points, spin-polarised): 10 s (bands at 9 k-points) and 15 s (bands at 53 k-points) on 16 vCPUs (AMD EPYC).", "Together these used 38 vCPU-minutes."]}}